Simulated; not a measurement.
{"formula": "MgZn3S4", "space_group": "Pm", "property": "quasiparticle band gap", "method": {"name": "G₀W₀ from r²SCAN, without phonons or spin–orbit coupling, but for the values that name the coupling", "program": "dft", "known_error": "In our tests on 44 semiconductors without heavy atoms, none an oxide, G₀W₀ from r²SCAN missed the measured band gap by 0.15 eV on average, and was more often too wide."}, "notes": ["For the gap with spin–orbit coupling, each band edge is moved as the coupling moves it in r²SCAN.", "Excitons absorb light below this gap: by some tens of meV in a covalent semiconductor, by up to several tenths of an eV in an oxide, and by 1 to 4 eV where molecular ions or separate groups, such as NO₂⁻ or VO₄³⁻, hold them.", "The DFT code gives the quasiparticle levels, and our own scripts extrapolate them in plane waves and k-points and interpolate them onto a denser mesh of k-points."], "structure": {"cell": {"a": 6.308, "b": 3.856, "c": 6.694, "beta": 90.03}, "sites": [["Mg", "1a", 0, 0, 0], ["Zn", "1a", 0.4992, 0, 0.6632], ["Zn", "1b", 0.4993, 0.5, 0.17], ["Zn", "1b", 1, 0.5, 0.5004], ["S", "1a", 0.1276, 0, 0.6577], ["S", "1a", 0.6125, 0, 0.9988], ["S", "1b", 0.1301, 0.5, 0.1768], ["S", "1b", 0.6271, 0.5, 0.5006]], "relaxed_in": "r²SCAN", "starting_structure": "a calculated one from the Alexandria database"}, "values": {"band_gap_eV": 4.01, "gap_type": "direct", "valence_top_at": "Γ", "conduction_bottom_at": "Γ", "least_direct_gap_eV": 4.01, "numerical_error_eV": 0.06, "quasiparticle_weight_at_valence_top": 0.78, "quasiparticle_weight_at_conduction_bottom": 0.82, "gap_between_the_same_states_in_r²SCAN_eV": 2.94, "gap_between_the_same_states_with_bare_exchange_eV": 10.2, "band_gap_with_spin_orbit_eV": 3.99, "least_direct_gap_with_spin_orbit_eV": 3.99}, "measured": ["Measured on Zn0.75Mg0.25S (alloy, P63mc): band gap 3.95 eV (film, 300 K, optical transmission)."], "ground_state": {"method": "r²SCAN", "program": "dft", "energy_above_hull_meV_per_atom": 19, "band_gap_eV": 2.94, "magnetic_order": "none"}, "notes_on_the_results": {"notes": ["On 40 k-points, with the screening and the empty bands cut off at 100 eV, G₀W₀'s gap is an unconverged 3.96 eV. Extrapolating the mesh, from 16 and 40 points, changes that by +0.01 eV. Extrapolating the basis, by runs with harder PAW files and cutoffs of up to 260 eV on a coarser mesh, and by a remainder that is fitted to higher cutoffs in small cells, changes it by +0.04 eV. The numerical error is about ±0.06 eV, mostly from the basis.", "Spin–orbit coupling changes r²SCAN's gap by under 0.02 eV."]}, "run_times": {"this_property": ["G₀W₀@r²SCAN quasiparticle energies with their ground state, 4 runs (8 atoms): from 8 s (4 k-points, 405 bands, 100 eV screening cutoff) to 48 s (4 k-points, 831 bands, 165 eV screening cutoff) on 4 vCPUs (Intel Xeon), summing to 2.0 min.", "G₀W₀@r²SCAN quasiparticle energies with their ground state, 2 runs (8 atoms): 36 s (4 k-points, 1,597 bands, 260 eV screening cutoff) and 70 s (40 k-points, 405 bands, 100 eV screening cutoff) on 16 vCPUs (Intel Xeon).", "r²SCAN single point with band energies (8 atoms, 54 k-points, bands at 17 k-points): 11 s on 4 vCPUs (Intel Xeon).", "r²SCAN+SOC single point with band energies (8 atoms, 54 k-points, with a search for the band edges over many further k-points): 9 s on 16 vCPUs (Intel Xeon).", "Together these used 39 vCPU-minutes."]}}